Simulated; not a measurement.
{"formula": "Zr2Pd2GaBi", "space_group": "I-42d", "property": "band gap", "method": {"name": "HSE06, without phonons or spin–orbit coupling, but for the values that name the coupling", "program": "dft", "known_error": "In our tests on nine compounds of Pd, Pt or Ir without moments, none an oxide, fluoride or chloride, HSE06 missed the measured gap by 0.3 eV on average, either way."}, "notes": ["The change that spin–orbit coupling makes to the gap is from HSE06 made self-consistent with it.", "The remaining notes are on the crystal's structure and ground state.", "The ground state's two gaps alone don't show whether spin–orbit coupling has inverted the bands."], "caution": "Some of these results are doubtful; see the notes after them.", "structure": {"cell": {"a": 6.332, "c": 12.609}, "sites": [["Zr", "8c", 0, 0, 0.2434], ["Pd", "8d", 0.237, 0.25, 0.125], ["Ga", "4a", 0, 0, 0], ["Bi", "4b", 0, 0, 0.5]], "relaxed_in": "r²SCAN", "starting_structure": "a calculated one from the Open Quantum Materials Database"}, "values": {"band_gap_eV": 0.65, "gap_type": "direct", "valence_top_at": "Γ", "conduction_bottom_at": "Γ", "least_direct_gap_eV": 0.65, "band_gap_with_spin_orbit_eV": 0.61, "least_direct_gap_with_spin_orbit_eV": 0.61}, "ground_state": {"method": "r²SCAN", "program": "dft", "energy_above_hull_meV_per_atom": 0, "band_gap_eV": 0.56, "band_gap_with_spin_orbit_eV": 0.53, "magnetic_order": "none"}, "notes_on_the_results": {"notes": ["In so narrow a gap the coupling may have inverted the bands, which this calculation doesn't check."]}, "run_times": {"this_property": ["HSE06 single point with band energies (12 atoms, 75 k-points, bands at 1 k-point): 3.6 min on 16 vCPUs (AMD EPYC).", "HSE06 single point (12 atoms, 32 k-points): 71 s on 16 vCPUs (Intel Xeon).", "HSE06+SOC single point with band energies (12 atoms, 75 k-points, bands at 1 k-point): 6.4 min on 32 vCPUs (Intel Xeon).", "Together these used 4.7 vCPU-hours."]}}